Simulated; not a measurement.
{"property": "local vibrational modes of a defect", "host": "germanium", "formula": "Ge", "defect": "B on a site of Ge paired with N on a site of Ge", "symbol": "B_Ge–N_Ge", "charge": "0", "space_group_of_the_host": "Fd-3m", "series": ["Local modes of B on a site of Ge paired with another defect, in germanium", "Local modes of B_Ge–N_Ge in germanium, by charge", "Local modes of B_Ge–N_Ge(0) across hosts"], "method": "Every value is calculated by DFT, and not measured, in the plane-wave PAW program VASP 6.6.1, and is in the meta-GGA r²SCAN unless it's under another method's name. The cell has 64 sites, on the measured lattice (at 298 K, doi:10.1107/S0021889875010965), with a shifted 2×2×2 k-mesh, a cutoff of 500 eV and the PAW files B_GW, Ge_d and N_GW_new. Each run began with a rough one in PBEsol. The form and spin that it starts from were the lowest at this charge in HSE06, in a search of many sites, shapes and spins in our DFT code, on an earlier build, in which this charge is stable for some Fermi levels. That leaves out states whose carrier spreads into the host's bands. Such a search misses a lower form in about 4% of cases. r²SCAN relaxed that start, and moved each light atom (N#2 and B#1) by ±0.02 Å along three axes. The other force constants began as the perfect supercell's in r²SCAN, with guessed springs for new bonds. Those that a local mode needs were then calculated, by further moves along it, until at least 95% of it lay along calculated moves. That analysis is by our own code. To compare methods, r²SCAN, the screened hybrid HSE06 and the GGAs PBEsol and RPBE were each set to relax the defect in a cell of 64 sites with one k-point, and to move it there along the highest of those modes, up to three (only the highest of a degenerate set), allowing for a small change in their shape. All keep that one lattice. Each method's own would change its values. There is no dispersion term, spin–orbit coupling, temperature or zero-point expansion of the lattice.", "lab_check": "For modes of heavier atoms, r²SCAN passed a check against 45 measured lines in semiconductors, with none in an oxide. It found no mode for one. Its harmonic values of the rest were 2.0% off on average and 9% at worst, and its changes between defects in one host were 8% off, with the right sign in 269 of the 270 that were over 3%. HSE06 was about 2% off, and PBEsol and RPBE 3 to 4% too low. Over both H and heavier atoms, 45 isotope shifts were 4.6% off. Most of the measured lines were read in abstracts, reviews and tables, and no mode in a gap of the host's bands was among them.", "known_error": "No larger cell was tried in this host. In silicon, a cell of this size with this k-mesh mostly gave wavenumbers up to 3% lower than one of 216 sites, and another structure for H beside Pt or Ag. Harder PAW files at 950 eV changed 115 defects' modes by 0.5% on average and 7% at most. Moving every atom changed three defects' by at most 0.2%. A mode near a band's edge can count as local in one cell and not in another, and one can be missed if it's weakly localised, above all in a gap, or if it lies mostly on a displaced neighbour. Under 1,000 cm⁻¹ HSE06's values, which come from its forces, are now and then rough. ", "definitions": "A local mode here lies outside the perfect crystal's phonon bands (over 1% above their top, or in a gap and 2.5% clear of them), and has at least 30% of its kinetic energy on the light atoms and their neighbours. The defect's other atoms may have modes of their own, which are given apart, and only where they were calculated and lie over 2% above the bands. The point group is that of the atoms within about 3 Å of the defect, to 0.05 Å. Modes that it makes degenerate are given as one, at their mean, since the cell's shape and its k-points can split them, and can lower the point group too. Wavenumbers are harmonic unless they're called anharmonic, and are for each element's commonest isotope. Whether a mode shows in infrared absorption or Raman scattering isn't calculated. A light atom's force constants and own wavenumbers are with every other atom held, along its three principal axes, and aren't lines of a spectrum. Its quartiles are those of the wavenumbers among which its kinetic energy along that axis is shared once all atoms move. Inside the host's bands these are rough, since they rest mostly on the perfect crystal's force constants, and are no sharp lines. A small v is a vacancy.", "structure_in_r²SCAN": {"shape": "One B lies 0.58 Å from a 4-fold site of Ge, with 3 Ge at 2.08 Å. One N lies 0.49 Å from a 4-fold site of Ge, with 3 Ge at 1.96 Å. Those two atoms are 3.53 Å apart.", "point_group": "C3v", "atoms_Å": {"B#1": "0.000 0.000 0.000", "N#2": "-2.036 2.037 -2.037", "Ge#3": "-0.659 3.027 -3.027", "Ge#4": "-3.026 3.027 -0.660", "Ge#5": "-3.026 0.660 -3.027", "Ge#6": "-1.555 -0.979 0.979", "Ge#7": "0.979 1.556 0.979", "Ge#8": "0.979 -0.979 -1.556"}, "largest_force_left_eV/Å": 0.005}, "electrons_in_r²SCAN": {"net_spin_μB": 0, "least_gap_within_one_spin_at_the_k_point_eV": 0.46, "energies_of_other_net_spins_above_it_unrelaxed_with_64_sites_and_one_k_point_eV": {"2 μB": 0.51}}, "top_of_the_host's_phonon_bands_in_r²SCAN": "297 cm⁻¹, from the force constants of a perfect cell of 216 sites.", "local_modes": [{"r²SCAN_wavenumber_cm⁻¹": 616, "degeneracy": 2, "split_in_this_cell_into_cm⁻¹": [617, 616], "lies": "108% above the host's phonon bands", "shares_of_its_kinetic_energy": {"B#1": 0.92, "Ge#6": 0.03, "Ge#7": 0.03, "Ge#8": 0.03}, "isotopes_in_r²SCAN": [{"change": "¹⁰B in place of ¹¹B at B#1", "wavenumber_cm⁻¹": 644, "shift_cm⁻¹": 27.7}], "by_method_with_64_sites_and_one_k_point_cm⁻¹": {"r²SCAN": 629, "HSE06": 637, "PBEsol": 633, "RPBE": 640}, "methods'_range_as_%_of_their_mean": 1.8}, {"r²SCAN_wavenumber_cm⁻¹": 545, "degeneracy": 2, "split_in_this_cell_into_cm⁻¹": [545, 545], "lies": "84% above the host's phonon bands", "shares_of_its_kinetic_energy": {"N#2": 0.92, "Ge#5": 0.03, "Ge#3": 0.02, "Ge#4": 0.02}, "isotopes_in_r²SCAN": [{"change": "¹⁵N in place of ¹⁴N at N#2", "wavenumber_cm⁻¹": 528, "shift_cm⁻¹": -17.0}], "by_method_with_64_sites_and_one_k_point_cm⁻¹": {"r²SCAN": 557, "HSE06": 576, "PBEsol": 553, "RPBE": 538}, "methods'_range_as_%_of_their_mean": 6.9}, {"r²SCAN_wavenumber_cm⁻¹": 352, "degeneracy": 1, "lies": "19% above the host's phonon bands", "shares_of_its_kinetic_energy": {"B#1": 0.88, "Ge#6": 0.02, "Ge#7": 0.02, "Ge#8": 0.02}, "moves_for_a_longest_of_1": {"B#1": "-0.58 0.58 -0.58", "N#2": "-0.07 0.07 -0.07", "Ge#6": "0.02 -0.04 0.04", "Ge#7": "0.04 -0.02 0.04", "Ge#8": "0.04 -0.04 0.02"}, "changes_of_bonds_with_those_moves": {"B#1–Ge#6": 0.14, "B#1–Ge#7": 0.14, "B#1–Ge#8": 0.14}, "direction_of_B#1's_move": "0° from a ⟨111⟩ direction", "isotopes_in_r²SCAN": [{"change": "¹⁰B in place of ¹¹B at B#1", "wavenumber_cm⁻¹": 367, "shift_cm⁻¹": 15.1}], "by_method_with_64_sites_and_one_k_point_cm⁻¹": {"r²SCAN": 350, "HSE06": 358, "PBEsol": 318, "RPBE": 320}, "methods'_range_as_%_of_their_mean": 11.8}], "light_atoms_in_r²SCAN": [{"atom": "N#2", "neighbours_Å": {"Ge#4": 1.964, "Ge#5": 1.964, "Ge#3": 1.964}, "principal_axes": [{"axis": "-0.08 -0.74 -0.66", "force_constant_eV/Å²": 14.2, "own_wavenumber_cm⁻¹": 526, "quartiles_cm⁻¹": [550, 550, 550]}, {"axis": "0.81 0.34 -0.48", "force_constant_eV/Å²": 14.2, "own_wavenumber_cm⁻¹": 525, "quartiles_cm⁻¹": [540, 540, 540]}, {"axis": "0.58 -0.58 0.58", "force_constant_eV/Å²": 3.19, "own_wavenumber_cm⁻¹": 249, "quartiles_cm⁻¹": [210, 260, 290]}]}, {"atom": "B#1", "neighbours_Å": {"Ge#6": 2.082, "Ge#7": 2.083, "Ge#8": 2.083}, "principal_axes": [{"axis": "-0.35 -0.81 -0.46", "force_constant_eV/Å²": 14.3, "own_wavenumber_cm⁻¹": 594, "quartiles_cm⁻¹": [620, 620, 620]}, {"axis": "0.74 0.06 -0.67", "force_constant_eV/Å²": 14.3, "own_wavenumber_cm⁻¹": 594, "quartiles_cm⁻¹": [620, 620, 620]}, {"axis": "0.58 -0.58 0.58", "force_constant_eV/Å²": 4.63, "own_wavenumber_cm⁻¹": 338, "quartiles_cm⁻¹": [350, 350, 350]}]}], "bonds_by_method_with_64_sites_and_one_k_point_Å": {"mean from N#2 to Ge#4, Ge#5 and Ge#3": {"r²SCAN": 1.964, "HSE06": 1.953, "PBEsol": 1.954, "RPBE": 1.973}, "mean from B#1 to Ge#6, Ge#7 and Ge#8": {"r²SCAN": 2.076, "HSE06": 2.081, "PBEsol": 2.06, "RPBE": 2.063}}, "host_crystal": {"primitive_cell_Å": ["0.0000 2.8289 -2.8289", "-2.8285 -2.8288 0.0000", "0.0000 2.8289 2.8289"], "supercell_matrices": {"64 sites": [[2, 4, 2], [2, 0, 2], [2, 0, -2]]}}, "run_times": ["r²SCAN relaxation, force constants and local modes, in VASP, in the small cell, on a 2×2×2 k-mesh (64 atoms): 10,393 s on 32 vCPUs (AMD EPYC).", "r²SCAN relaxation and displacements, in VASP, in the small cell (64 atoms): 1,659 s on 16 vCPUs (Intel Xeon).", "HSE06 relaxation and displacements, in VASP, in the small cell (64 atoms): 5,532 s on 32 vCPUs (AMD EPYC).", "PBEsol relaxation and displacements, in VASP, in the small cell (64 atoms): 736 s on 16 vCPUs (AMD EPYC).", "RPBE relaxation and displacements, in VASP, in the small cell (64 atoms): 858 s on 16 vCPUs (AMD EPYC).", "r²SCAN single point at another spin, in VASP, in the small cell (64 atoms): 146 s on 32 vCPUs (Intel Xeon)."]}